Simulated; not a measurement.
{"layers_of": "PF3", "formula": "PF3", "series": "Only the coverage changes.", "face": "CsCl-type RuSi(110)", "about": "Part of a network of reactions for the thermal atomic layer deposition of RuSi on itself. The slab was cut from the crystal at rev-vdW-DF2's lattice (a = 2.931 Å), and is 6.3 Å thick, with its lowest 50% of atoms held and Ru and Si outermost. In rev-vdW-DF2 it had the lowest surface energy of 8 endings of 5 low-index faces that aren't polar, each in its smallest cell, at chemical potentials midway between those of the film's equilibria with its two neighbouring solids. In rev-vdW-DF2's tests of this slab with Cl, CO and an adatom, a finer k-mesh than the energies' moved an energy of adsorption by up to 0.03 eV (1.5%), a wider cell (where the site was the same) by 0.02 eV (1.1%), and more held layers by 0.04 eV (2.2%), where the percentages are of those energies' mean size. The film is taken to be this form of the crystal, though it may grow in another, or be amorphous.", "method": "Plane-wave PAW DFT in our DFT code. rev-vdW-DF2 made the structures and vibrations, from starts that learned potentials proposed, and r²SCAN+rVV10, optB88-vdW and RPBE are single points on those structures. optB88-vdW is close kin to rev-vdW-DF2, so their agreement shows little. RPBE has no dispersion, so it binds large fragments too weakly, to the slab and to each other. A star marks what is adsorbed. Energies are electronic, with no zero-point energy unless they say so. PET-MAD ran with D3 dispersion. The slab is Ru32Si32, with its lowest 32 atoms held, in a cell of 0.97 nm² by 22.5 Å, with a dipole correction. Its k-mesh is 2×2 shifted for structures and 3×3 for energies, which are extrapolated from a Gaussian smearing of 0.2 eV. Each energy had a search for lower electronic states. rev-vdW-DF2's also tested for a magnet, and the other methods have spin only where it found one. Each layer is the lowest that was found with every copy whole and touching the slab, and with no atom of the slab over about 1.8 Å from its site. It has to repeat with the cell, so an order that doesn't fit is missed. Copies may not come within bonding distance, of about 1.25 single bonds, except by metal, Si or B atoms, or as bare P. Nothing here tests a layer against breaking up, or against a compound of the film.", "known_errors": ["Against 9 binding energies of H, O and small molecules on Ru, Rh and Ir, derived from measurements, the mean absolute error was 0.33 eV (29% of the mean size) in rev-vdW-DF2, 0.49 (43%) in r²SCAN+rVV10, 0.33 (29%) in optB88-vdW and 0.29 (25%) in RPBE. In rev-vdW-DF2, all of them were too strong. RPBE's error is mostly that of NH₃ and two alkanes, which it binds too weakly or not at all. In rev-vdW-DF2, 7 differences between them of over 0.2 eV (0.61 on average) were 25% off, and 100% had the right sign. So rev-vdW-DF2 missed our pass mark (0.2 eV and 25%, with differences under 50% off and 85% right in sign). Trends between faces are barely tested. No measured case had a halogen, a precursor or a large ligand, or was on Mo or a compound.", "Against the 7 densest layers seen in vacuum on Ru and Rh, the mean absolute error was 0.10 of a layer (17% of the mean size) in rev-vdW-DF2, 0.14 (23%) in r²SCAN+rVV10, 0.10 (17%) in optB88-vdW and 0.08 (14%) in RPBE. Ours end where one more molecule binds by under 30 kT, partly at assumed temperatures, and Cl's and Br's were 56% and 31% too dense in rev-vdW-DF2, though slow sticking may limit the measured ones. Against 2 measured falls of binding with coverage on Ru, the mean absolute error was 0.18 eV (41% of the mean size) in rev-vdW-DF2, 0.15 (34%) in r²SCAN+rVV10, 0.18 (40%) in optB88-vdW and 0.07 (16%) in RPBE. So rev-vdW-DF2 met our pass mark (20% in the layers, and 0.2 eV and 50% in the falls). No measured case was of a large ligand, or on Mo or a compound.", "For 42 random fragments and faces, a search twice as long from another seed differed by 0.010 eV a copy on average over 216 counts (4% of their mean change with coverage), and 0.24 at worst, where no atom of the slab had moved by over 0.8 Å. Where one had, it was 0.037 eV a copy on average over 69 counts (11% of their mean change with coverage), and 0.23 at worst.", "In 54 random cases with no spin in the narrower cells, VASP's r²SCAN+rVV10 gave the changes in a copy's mean energy with coverage within 0.011 eV of this program's on average (2.4% of their mean size), and 0.05 eV at worst."], "search": "At each count the learned potential PET-MAD began 64 to 96 relaxations, of ordered and random arrangements and of changes to the lowest. Another learned potential also ranked the lowest, with short anneals. DFT relaxed up to 4 of each count, and a lower one may exist.", "reaction": "PF3(g) → PF3*", "how_to_read": "A further copy's energy is the mean for those added since the row before. Structures have z from the clean slab's highest atom. Only the last listed copy vibrates, with everything else still, and it needn't be a typical one.", "clean_face_in_rev-vdW-DF2": {"sides_Å": [[10.15, 0.0], [-3.38, 9.57]], "repeats_of_its_smallest_cell": 8, "work_function_eV": 5.14, "highest_atoms_Å": "Si 6.77 5.98 -2.09; Si 1.69 5.98 -2.09; Si 5.08 3.59 -2.09; Si 8.46 1.20 -2.09; Si 0.00 3.59 -2.09; Si 3.38 1.20 -2.09; Si 3.38 8.38 -2.09; Si -1.69 8.37 -2.09; Ru 4.23 5.98 -2.18; Ru -0.85 5.98 -2.18; Ru 2.54 3.59 -2.18; Ru 5.92 1.20 -2.18; Ru 7.61 3.59 -2.18; Ru 0.85 1.20 -2.18; Ru 0.85 8.37 -2.18; Ru 5.92 8.37 -2.18; Si 5.08 7.18 0.00; Si 0.00 7.18 0.00; Si 3.39 4.79 0.00; Si 6.77 2.39 0.00; Si -1.69 4.79 0.00; Si 1.69 2.39 0.00; Si 5.08 0.00 0.00; Si 0.00 0.00 0.00; Ru 5.92 4.79 -0.15; Ru 0.85 4.79 -0.15; Ru 4.23 2.39 -0.15; Ru 7.62 0.00 -0.15; Ru -0.85 2.39 -0.15; Ru 2.54 0.00 -0.15; Ru 2.54 7.18 -0.15; Ru -2.54 7.18 -0.15"}, "layers": [{"copies": 1, "per_nm²": 1.0, "each_further_copy_eV": {"rev-vdW-DF2": -1.55, "r²SCAN+rVV10": -1.89, "optB88-vdW": -1.53, "RPBE": -0.98, "range": "0.91 eV, 61% of their mean size (0.36 eV without RPBE)", "signs": "agree"}, "in_rev-vdW-DF2": {"copies_by_their_bonds": {"P to 1 Ru": 1}, "bonds_to_the_slab_Å": {"P–Ru": "2.21"}, "mean_bader_charge_e": -0.03, "work_function_eV": 5.25, "largest_move_of_a_slab_atom_Å": 0.21, "the_last_copy's_wavenumbers_cm-1": "15 44 46 196 198 200 351 354 490 814 820 821", "structure_Å": "F 1.69 5.96 3.01; P 0.87 4.83 2.27; F 1.45 3.60 3.09; F -0.48 4.98 3.08"}}, {"copies": 2, "per_nm²": 2.1, "each_further_copy_eV": {"rev-vdW-DF2": -1.55, "r²SCAN+rVV10": -1.86, "optB88-vdW": -1.56, "RPBE": -0.91, "range": "0.95 eV, 65% of their mean size (0.31 eV without RPBE)", "signs": "agree"}, "mean_of_all_copies_eV": {"rev-vdW-DF2": -1.55, "r²SCAN+rVV10": -1.87, "optB88-vdW": -1.54, "RPBE": -0.94}, "in_rev-vdW-DF2": {"copies_by_their_bonds": {"P to 1 Ru": 2}, "bonds_to_the_slab_Å": {"P–Ru": "2.21"}, "to_the_nearest_other_copy_Å": "3.21", "mean_bader_charge_e": -0.02, "work_function_eV": 5.31, "largest_move_of_a_slab_atom_Å": 0.23, "the_last_copy's_wavenumbers_cm-1": "30 46 50 196 197 199 351 354 488 812 820 825", "structure_Å": "F -1.78 8.50 3.04; P -0.87 9.55 2.29; F 0.46 9.29 3.10; F -1.34 10.84 3.08; F -0.06 3.69 3.04; P 0.82 4.77 2.29; F 2.16 4.55 3.10; F 0.31 6.04 3.08"}}, {"copies": 3, "per_nm²": 3.1, "each_further_copy_eV": {"rev-vdW-DF2": -1.52, "r²SCAN+rVV10": -1.83, "optB88-vdW": -1.52, "RPBE": -0.84, "range": "0.99 eV, 69% of their mean size (0.31 eV without RPBE)", "signs": "agree"}, "mean_of_all_copies_eV": {"rev-vdW-DF2": -1.54, "r²SCAN+rVV10": -1.86, "optB88-vdW": -1.53, "RPBE": -0.91}, "in_rev-vdW-DF2": {"copies_by_their_bonds": {"P to 1 Ru": 3}, "bonds_to_the_slab_Å": {"P–Ru": "2.22"}, "to_the_nearest_other_copy_Å": "3.14 to 3.15", "mean_bader_charge_e": -0.01, "work_function_eV": 5.3, "largest_move_of_a_slab_atom_Å": 0.24, "the_last_copy's_wavenumbers_cm-1": "28 46 51 195 196 199 350 354 488 811 819 825", "structure_Å": "F 1.19 7.29 3.10; P 2.55 7.19 2.31; F 3.16 5.97 3.10; F 3.33 8.34 3.07; F 4.63 1.12 3.08; P 4.24 2.42 2.28; F 5.21 3.43 3.03; F 2.92 2.76 3.08; F -1.82 8.43 3.02; P -2.51 7.22 2.28; F -1.81 6.05 3.08; F -3.87 7.22 3.08"}}, {"copies": 4, "per_nm²": 4.1, "each_further_copy_eV": {"rev-vdW-DF2": -1.39, "r²SCAN+rVV10": -1.66, "optB88-vdW": -1.43, "RPBE": -0.64, "range": "1.02 eV, 80% of their mean size (0.27 eV without RPBE)", "signs": "agree"}, "mean_of_all_copies_eV": {"rev-vdW-DF2": -1.5, "r²SCAN+rVV10": -1.81, "optB88-vdW": -1.51, "RPBE": -0.84}, "in_rev-vdW-DF2": {"copies_by_their_bonds": {"P to 1 Ru": 4}, "bonds_to_the_slab_Å": {"P–Ru": "2.22"}, "to_the_nearest_other_copy_Å": "3.08", "mean_bader_charge_e": -0.01, "work_function_eV": 5.29, "largest_move_of_a_slab_atom_Å": 0.22, "the_last_copy's_wavenumbers_cm-1": "34 47 61 193 196 199 352 353 486 810 820 827", "structure_Å": "F 3.41 1.24 3.05; P 4.21 2.37 2.29; F 3.61 3.61 3.08; F 5.56 2.25 3.09; F 1.70 6.03 3.04; P 2.52 7.15 2.29; F 1.94 8.39 3.09; F 3.87 7.01 3.09; F 8.48 1.25 3.05; P 9.29 2.37 2.29; F 10.64 2.22 3.09; F 8.72 3.61 3.09; F 7.00 8.40 3.08; P 7.59 7.16 2.29; F 8.94 7.05 3.09; F 6.79 6.03 3.05"}}, {"copies": 5, "per_nm²": 5.1, "each_further_copy_eV": {"rev-vdW-DF2": -0.19, "r²SCAN+rVV10": -0.75, "optB88-vdW": -0.21, "RPBE": 1.3, "range": "2.05 eV, 335% of their mean size (0.56 eV without RPBE)", "signs": "differ, but only by RPBE's"}, "mean_of_all_copies_eV": {"rev-vdW-DF2": -1.24, "r²SCAN+rVV10": -1.6, "optB88-vdW": -1.25, "RPBE": -0.41}, "in_rev-vdW-DF2": {"copies_by_their_bonds": {"P to 1 Ru": 5}, "bonds_to_the_slab_Å": {"P–Ru": "2.21 to 2.26"}, "to_the_nearest_other_copy_Å": "2.48 to 2.71", "mean_bader_charge_e": -0.02, "work_function_eV": 5.31, "largest_move_of_a_slab_atom_Å": 0.24, "the_last_copy's_wavenumbers_cm-1": "101 124 151 173 199 203 359 393 494 802 810 842", "structure_Å": "F -3.06 6.40 3.23; P -2.46 7.50 2.28; F -1.08 7.70 3.01; F -3.14 8.76 2.94; F 0.90 6.15 3.12; P 0.63 4.84 2.29; F 1.46 3.86 3.20; F -0.78 4.61 2.96; F 7.99 0.62 2.57; P 8.68 2.00 2.23; F 9.73 1.96 3.40; F 7.57 2.88 2.94; F 4.44 3.40 3.22; P 4.21 2.15 2.29; F 5.27 1.20 2.97; F 2.94 1.54 3.00; F 3.36 5.88 3.07; P 3.23 7.23 2.25; F 4.68 7.71 2.64; F 2.48 8.12 3.32"}}, {"copies": 6, "per_nm²": 6.2, "each_further_copy_eV": {"rev-vdW-DF2": 0.78, "r²SCAN+rVV10": 0.19, "optB88-vdW": 0.74, "RPBE": 2.49, "range": "2.30 eV, 219% of their mean size (0.59 eV without RPBE)", "signs": "agree"}, "mean_of_all_copies_eV": {"rev-vdW-DF2": -0.9, "r²SCAN+rVV10": -1.3, "optB88-vdW": -0.92, "RPBE": 0.07}, "in_rev-vdW-DF2": {"copies_by_their_bonds": {"P to 1 Ru": 6}, "bonds_to_the_slab_Å": {"P–Ru": "2.20 to 2.27"}, "to_the_nearest_other_copy_Å": "2.25 to 2.45", "mean_bader_charge_e": -0.03, "work_function_eV": 5.31, "largest_move_of_a_slab_atom_Å": 0.3, "the_last_copy's_wavenumbers_cm-1": "98 114 140 203 212 219 335 409 502 798 826 845", "structure_Å": "F 5.25 4.06 2.79; P 4.62 2.70 2.35; F 5.68 1.81 3.11; F 3.55 2.67 3.50; F 1.28 7.25 3.09; P 2.59 7.61 2.27; F 3.60 7.19 3.39; F 2.62 9.12 2.65; F -1.99 10.13 3.13; P -0.89 9.39 2.31; F 0.32 9.80 3.23; F -1.06 7.97 3.01; F 5.50 6.26 2.35; P 6.93 6.90 2.19; F 7.65 5.95 3.22; F 6.59 8.11 3.14; F 2.41 5.02 2.97; P 1.12 4.50 2.20; F 0.04 4.88 3.29; F 1.35 3.02 2.65; F 8.06 0.77 2.63; P 8.79 2.13 2.30; F 7.75 3.20 2.82; F 9.60 2.11 3.65"}}, {"copies": 7, "per_nm²": 7.2, "each_further_copy_eV": {"rev-vdW-DF2": 3.4, "r²SCAN+rVV10": 2.84, "optB88-vdW": 3.4, "RPBE": 5.52, "range": "2.68 eV, 71% of their mean size (0.56 eV without RPBE)", "signs": "agree"}, "mean_of_all_copies_eV": {"rev-vdW-DF2": -0.29, "r²SCAN+rVV10": -0.71, "optB88-vdW": -0.3, "RPBE": 0.85}, "in_rev-vdW-DF2": {"copies_by_their_bonds": {"P to 1 Ru": 7}, "bonds_to_the_slab_Å": {"P–Ru": "2.25 to 2.32"}, "to_the_nearest_other_copy_Å": "2.21 to 2.35", "mean_bader_charge_e": -0.05, "work_function_eV": 5.39, "largest_move_of_a_slab_atom_Å": 0.39, "the_last_copy's_wavenumbers_cm-1": "153 179 197 215 235 266 392 432 513 787 823 881", "structure_Å": "F 1.90 3.03 2.56; P 1.53 4.51 2.17; F 0.94 4.84 3.60; F 2.94 5.13 2.50; F 6.56 4.00 3.57; P 6.15 5.11 2.53; F 5.03 5.67 3.47; F 7.27 6.11 2.99; F 3.58 9.42 3.54; P 4.57 9.25 2.33; F 5.77 9.79 3.17; F 4.87 7.73 2.61; F -2.20 10.37 2.86; P -1.55 9.16 2.15; F -0.94 8.55 3.47; F -2.81 8.21 2.17; F 5.67 1.68 2.89; P 4.32 2.19 2.34; F 3.45 1.24 3.25; F 4.20 3.37 3.37; F 2.45 7.20 3.58; P 1.83 7.54 2.16; F 1.40 8.99 2.56; F 0.41 6.89 2.50; F 9.93 2.57 3.57; P 9.12 2.83 2.24; F 7.81 2.22 2.84; F 8.85 4.35 2.61"}}], "denser_layers": "The search stopped once further copies bound over 3.5 eV more weakly than a lone one on PET-MAD. Beyond 6 in the cell further copies are unbound against PF3(g) in every method, so those rows are forced packings. A real layer may saturate well before that.", "lower_structures": ["In rev-vdW-DF2, with 7 in the cell, a start in which a copy rose out of contact with the slab ended 4.64 eV a cell lower, so that layer is at best metastable."], "whether_the_methods_agree_on_further_copies": {"margin_eV": 0.05, "on_each_member's_sign": {"agree": 6, "disagree": 1}, "on_each_pair's_order": {"agree": 18, "disagree": 0, "too_close_to_tell": 3}}, "at_equilibrium": {"about": "Which of these counts, or none, has the lowest free energy under 10 Pa of PF3 as an ideal gas. Every copy is given the last one's harmonic vibrations, or the nearest row's where that copy isn't bound as most are, with modes under 50 cm⁻¹ raised to that. The entropy of their arrangement is left out, so it's rough, and it says nothing of how fast the layer forms, or of whether it reacts instead.", "°C": [200, 300, 400], "copies": {"rev-vdW-DF2": [4, 2, 0], "r²SCAN+rVV10": [4, 4, 3], "optB88-vdW": [4, 2, 0], "RPBE": [0, 0, 0]}, "the_next_lowest_in_rev-vdW-DF2": ["3, at +0.08 eV a cell", "3, at +0.01 eV a cell", "1, at +0.22 eV a cell"]}, "run_times": ["a search for a fragment's layers with the learned potential PET-MAD (96 atoms): 1,677 s on 16 vCPUs (AMD EPYC).", "anneals by molecular dynamics, and relaxations with a learned potential, and not DFT, 7 runs (68 to 92 atoms): 117 to 158 s each on one shared H100.", "relaxations with a learned potential, and not DFT, 7 runs (68 to 92 atoms): 2 to 5 s each on one shared H100.", "rev-vdW-DF2 relaxation of a slab in our DFT code, 27 runs (64 to 92 atoms): 22 to 409 s each on 16 vCPUs (AMD EPYC, Intel Xeon).", "rev-vdW-DF2 single point on a slab in our DFT code, with a search for lower electronic states, 9 runs (64 to 92 atoms): 13 to 559 s each on 16 vCPUs (AMD EPYC, Intel Xeon).", "r²SCAN+rVV10 single point on a slab in our DFT code, with a search for lower electronic states, 8 runs (64 to 92 atoms): 57 to 333 s each on 16 vCPUs (AMD EPYC, Intel Xeon).", "optB88-vdW single point on a slab in our DFT code, with a search for lower electronic states, 8 runs (64 to 92 atoms): 25 to 138 s each on 16 vCPUs (AMD EPYC, Intel Xeon).", "RPBE single point on a slab in our DFT code, with a search for lower electronic states, 8 runs (64 to 92 atoms): 15 to 40 s each on 16 vCPUs (AMD EPYC).", "rev-vdW-DF2 force constants of an adsorbate by finite differences in our DFT code, 7 runs (68 to 92 atoms): 237 to 385 s each on 16 vCPUs (AMD EPYC)."]}